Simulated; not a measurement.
{"formula": "CsAcTe4", "space_group": "P4/nbm", "property": "Bader charges", "method": {"name": "r²SCAN+rVV10, with Bader's analysis of the density", "program": "our DFT code", "known_error": "In our tests on over 100 crystals, our DFT code's and VASP's mean charges of an element differed by 0.01 e in the median, and by about 0.3 e at most, in perchlorates, where our DFT code's match a calculation with all the electrons."}, "notes": ["A Bader charge is not an oxidation state: in a salt it's usually smaller, and in an alloy it also counts how the atoms share the space.", "Our own script averages the atoms' charges, and gives any maximum of the density on a bond between two like atoms of a non-metal or metalloid to those atoms.", "The values leave out spin–orbit coupling.", "The remaining notes are on the crystal's structure and ground state.", "Without spin–orbit coupling, a narrow gap in r²SCAN+rVV10 of a compound of Sb, Te, Hg or Tl can be too wide as well as too narrow."], "values": {"mean_charges_e": {"Cs": 0.78, "Ac": 1.88, "Te": -0.66}, "mean_basin_volumes_Å3": {"Cs": 41.2, "Ac": 26.6, "Te": 43.5}}, "structure": {"origin_choice": 2, "cell": {"a": 7.141, "c": 9.626}, "sites": [["Cs", "2a", 0.25, 0.25, 0], ["Ac", "2b", 0.25, 0.25, 0.5], ["Te", "8m", 0.1118, 0.8882, 0.2903]], "relaxed_in": "r²SCAN+rVV10", "starting_structure": "a calculated one from the Alexandria database"}, "ground_state": {"method": "r²SCAN+rVV10", "program": "our DFT code", "energy_above_hull_meV_per_atom": 13, "magnetic_order": "none"}, "run_times": {"this_property": ["Our DFT code, r²SCAN+rVV10 single point with Bader charges (12 atoms, 96 k-points): 61 s on 4 vCPUs (Intel Xeon)."]}}